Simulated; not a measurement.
{"formula": "YMg", "space_group": "Pm-3m", "property": "phonon spectrum", "method": {"name": "harmonic phonons by finite displacements in r²SCAN", "program": "The DFT code for the forces and phonopy 4.13 for the interpolation, with our own scripts for the force constants and sums", "known_error": "In our tests on crystals that r²SCAN makes metals without moments, the entropy at 298 K was typically 2% from the measured one and at worst 13% too low (13 crystals), the highest optical frequency at Γ, without any longitudinal shift, typically 4% and at worst 14% (14), and the zone's boundary wasn't tested."}, "notes": ["The force constants are from frozen waves at 6 distinct wavevectors, on a superlattice that is at least 13 Å across.", "The electrons are smeared by 0.15 eV, which weakens any anomaly that comes from the Fermi surface.", "The sums over the modes are given whether or not the crystal survives to each temperature, and leave out anharmonicity, thermal expansion and the electrons' part.", "The k-points can move a metal's low modes far: in our tests a denser mesh raised one by half in one metal, and made a large imaginary one real in another.", "An instability that the Fermi surface causes between the calculated wavevectors could be missed, as could a weak one to a uniform strain.", "The Debye temperature is that of a Debye spectrum with the same mean frequency, and can lie far from the usual one, which rests on the sound waves.", "The dispersion's lines are in the reciprocal axes of the conventional cell, and run from Γ up to the wave that doubles the primitive cell. A point with * is interpolated, which is least sure for the lowest branches, and can make a real mode imaginary."], "structure": {"cell": {"a": 3.815}, "sites": [["Y", "1a", 0, 0, 0], ["Mg", "1b", 0.5, 0.5, 0.5]], "relaxed_in": "r²SCAN", "starting_structure": "a measured one from the Crystallography Open Database"}, "values": {"has_imaginary_modes": false, "highest_frequency_cm-1": 229, "optical_frequencies_at_gamma_cm-1": [229, 229, 229], "frequencies_at_zone_boundary_cm-1": {"M": [64, 64, 81, 210, 210, 224], "X": [107, 110, 110, 182, 213, 213], "R": [137, 137, 137, 191, 191, 191]}, "dispersion_cm-1": {"(ζ, 0, 0)": {"ζ = 0": [0, 0, 0, 229, 229, 229], "ζ = 1/8*": [39, 39, 41, 224, 227, 227], "ζ = 1/4*": [74, 75, 75, 211, 221, 221], "ζ = 3/8*": [97, 100, 100, 192, 215, 215], "ζ = 1/2": [107, 110, 110, 182, 213, 213]}, "(ζ, ζ, 0)": {"ζ = 0": [0, 0, 0, 229, 229, 229], "ζ = 1/8*": [27, 53, 73, 217, 225, 228], "ζ = 1/4": [48, 85, 111, 198, 220, 222], "ζ = 3/8*": [61, 87, 89, 204, 214, 222], "ζ = 1/2": [64, 64, 81, 210, 210, 224]}, "(ζ, ζ, ζ)": {"ζ = 0": [0, 0, 0, 229, 229, 229], "ζ = 1/8*": [48, 48, 87, 212, 225, 225], "ζ = 1/4*": [91, 91, 94, 205, 215, 215], "ζ = 3/8*": [104, 124, 124, 200, 200, 204], "ζ = 1/2": [137, 137, 137, 191, 191, 191]}}, "density_of_states": {"bin_width_cm-1": 20, "percent_of_modes": [0, 1, 3, 11, 17, 14, 3, 0, 0, 9, 33, 8]}, "mean_frequency_cm-1": 150, "mean_frequency_by_element_cm-1": {"Y": 104, "Mg": 196}, "debye_temperature_of_the_mean_frequency_K": 288, "widest_gap_cm-1": 45, "branch_groups": [{"branches": 3, "range_cm-1": [0, 137], "kinetic_energy_percent": {"Y": 89, "Mg": 11}}, {"branches": 3, "range_cm-1": [182, 229], "kinetic_energy_percent": {"Mg": 89, "Y": 11}}], "zero_point_energy_meV_per_atom": 27.9, "vibrational_free_energy_meV_per_atom": {"50 K": 27, "100 K": 23, "200 K": 1, "298 K": -31, "600 K": -174, "1000 K": -423}, "vibrational_entropy_J_per_K_mol_atoms": {"50 K": 4.3, "100 K": 13.1, "200 K": 27.0, "298 K": 36.2, "600 K": 53.2, "1000 K": 65.9}, "isochoric_heat_capacity_J_per_K_mol_atoms": {"50 K": 8.5, "100 K": 16.9, "200 K": 22.4, "298 K": 23.7, "600 K": 24.6, "1000 K": 24.8}, "isochoric_specific_heat_at_298_K_J_per_g_K": 0.419, "mean_on_site_force_constant_N_per_m": {"Y": 67, "Mg": 58}, "rms_displacement_along_one_axis_at_298_K_Å": {"Y": 0.108, "Mg": 0.117}, "rms_displacement_along_one_axis_at_0_K_Å": {"Y": 0.046, "Mg": 0.063}}, "ground_state": {"method": "r²SCAN", "program": "dft", "energy_above_hull_meV_per_atom": 0, "magnetic_order": "none"}, "notes_on_the_results": {"notes": ["The zone's boundary is listed only where a wave doubles the cell. The softest mode there has 72% of its kinetic energy on Y and 28% on Mg. Mg moves furthest."]}, "run_times": {"this_property": ["r²SCAN single point (2 atoms, 4,000 k-points): 7 s on 4 vCPUs (AMD EPYC).", "r²SCAN single point, 7 runs: from 16 s (4 atoms, 2,000 k-points) to 39 s (8 atoms, 1,000 k-points) on 16 vCPUs (AMD EPYC), summing to 2.9 min.", "phonopy, phonon spectrum and thermal properties from given force constants (2 atoms): 1 s on 4 vCPUs (AMD EPYC).", "phonopy, phonon density of states from given force constants (2 atoms): 1 s on 4 vCPUs (AMD EPYC).", "phonopy, phonon dispersion from given force constants (2 atoms): 1 s on 4 vCPUs (AMD EPYC).", "Together these used 47 vCPU-minutes."]}}